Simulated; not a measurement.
{"formula": "Tl3Br7Cl", "space_group": "Cm", "property": "magnetic ground state among collinear orders", "method": {"name": "r²SCAN+rVV10", "program": "dft", "known_error": "On insulators without a U in our tests, it told rightly whether a magnet has a net moment or is an antiferromagnet in 124 of 135, missed measured ordered moments by 0.4 μB on average, and gave an order to 9 of 22 that really have none. Its competing phases and elements may have used any of our builds. Put on one zero, their energies agreed within 0.13 meV per atom in nine of ten, but about one magnetic run in fifty ended in another state."}, "notes": ["The moments are spins alone, and a site's is that within a sphere whose radius is about 0.4 of its atom's shortest bond.", "A label such as Tl1 counts that element's sites, in the structure's order.", "The values with spin–orbit coupling rest on a further run, with no atom moved and the spins started along c. All the others leave it out."], "caution": "Some of these results are doubtful; see the notes after them.", "structure": {"cell": {"a": 12.477, "b": 8.036, "c": 9.194, "beta": 130.06}, "sites": [["Tl", "2a", 0, 0, 0], ["Tl", "4b", 0.2493, 0.2501, 0.5014], ["Br", "2a", 0.0367, 0, 0.3525], ["Br", "2a", 0.4497, 0, 0.6608], ["Br", "2a", 0.5495, 0, 0.3417], ["Br", "4b", 0.2249, 0.2535, 0.1887], ["Br", "4b", 0.2757, 0.2471, 0.8159], ["Cl", "2a", 0.9468, 0, 0.6472]], "relaxed_in": "r²SCAN+rVV10", "starting_structure": "a calculated one from the Alexandria database"}, "values": {"magnetic_order": "antiferromagnetic", "kind_of_order_is_decided_in_this_method": true, "net_moment_μB_per_formula_unit": 0.0, "site_moments_μB": {"Tl1": [0.22, -0.22], "Br1": [0.06, -0.06], "Br4": [0.09, -0.09], "Br5": [0.08, -0.08], "Cl": [0.05, -0.05]}, "with_spin_orbit": {"sizes_of_spin_moments_μB": {"Tl": {"from": 0.0, "to": 0.22}}}, "without_it_on_the_same_k_points": {"sizes_of_spin_moments_μB": {"Tl": {"from": 0.0, "to": 0.22}}}, "list_of_orders": [{"order": "the ground state's order (spins opposed in none of the Tl1–Tl1 pairs at 7.42 Å and all at 8.10 Å)", "energy_meV_per_magnetic_atom": -15.8}, {"order": "spins opposed in half of the Tl1–Tl1 pairs at 7.42 Å and half at 8.10 Å", "energy_meV_per_magnetic_atom": -15.1}, {"order": "spins opposed in all of the Tl1–Tl1 pairs at 7.42 Å and all at 8.10 Å", "energy_meV_per_magnetic_atom": -10.7}, {"order": "parallel spins (0.1 μB on Tl)", "energy_meV_per_magnetic_atom": 0}]}, "ground_state": {"method": "r²SCAN+rVV10", "program": "dft", "energy_above_hull_meV_per_atom": 68}, "notes_on_the_results": {"notes": ["By their coarse meshes of k-points, the list's energies can be several meV off.", "Spins are parallel out to 8.04 Å, and opposed in all of the Tl1–Tl1 pairs at 8.11 Å and in all at 9.19 Å. The spins form alternating (001) layers, 7.0 Å apart.", "This is the lowest state found from ten collinear starts. The list's distances and energies, per magnetic atom, are from rougher runs with fewer k-points, on the structure relaxed from parallel spins. With the two compared states relaxed and with the full k-points, this state lies 18.1 meV per magnetic atom below parallel spins. The list leaves out the state without moments, which lies at +5.4. The atoms that count as magnetic here are 1/3 of the Tl.", "In r²SCAN+rVV10, a gap as narrow as this crystal's is often half the real one, or less.", "By the formula's charges, its Tl has a partly filled s shell, so in the real crystal those ions may split into two valences, and have no moments. In our tests the lowest forms of BaBiO₃, SrBiO₃ and BiO₂ had two Bi sites and no moments."]}}